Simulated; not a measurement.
{"formula": "FePd15Sn4", "space_group": "P4/mmm", "property": "Bader charges", "method": {"name": "r²SCAN, with Bader's analysis of the density", "program": "our DFT code", "known_error": "In our tests on over 100 crystals, our DFT code's and VASP's mean charges of an element differed by 0.01 e in the median, and by about 0.3 e at most, in perchlorates, where our DFT code's match a calculation with all the electrons."}, "notes": ["Sites are numbered by element in the order of the structure's list, and are given only where an element's atoms differ by 0.05 e or more.", "A Bader charge is not an oxidation state: in a salt it's usually smaller, and in an alloy it also counts how the atoms share the space.", "Our own script averages the atoms' charges, and gives any maximum of the density on a bond between two like atoms of a non-metal or metalloid to those atoms.", "Electrons between the atoms, as in an electride, count as an atom's unless the density has a maximum there.", "The values leave out spin–orbit coupling.", "The remaining notes are on the crystal's structure and ground state.", "r²SCAN puts the magnetic metals Cr, Fe and Co too low in energy beside many of their compounds, so one that has been made can seem unstable, most of all where that element is among its competing phases.", "r²SCAN can give a metal moments that are too large, or that the real one lacks, and can choose the wrong order."], "caution": "The crystal's structure or ground state is in some doubt; see the notes after the results.", "structure": {"cell": {"a": 3.984, "c": 19.79}, "sites": [["Fe", "1a", 0, 0, 0], ["Pd", "1c", 0.5, 0.5, 0], ["Pd", "2e", 0, 0.5, 0.5], ["Pd", "2h", 0.5, 0.5, 0.1957], ["Pd", "2h", 0.5, 0.5, 0.3984], ["Pd", "4i", 0, 0.5, 0.0934], ["Pd", "4i", 0, 0.5, 0.2968], ["Sn", "2g", 0, 0, 0.1947], ["Sn", "2g", 0, 0, 0.3984]], "relaxed_in": "r²SCAN", "starting_structure": "a calculated one from the Alexandria database"}, "values": {"mean_charges_e": {"Fe": 0.86, "Pd": -0.29, "Sn": 0.87}, "charges_of_unlike_sites_e": {"Pd1": -0.24, "Pd2": -0.29, "Pd3": -0.3, "Pd4": -0.3, "Pd5": -0.3, "Pd6": -0.29}, "mean_basin_volumes_Å3": {"Fe": 11.0, "Pd": 16.1, "Sn": 15.5}}, "ground_state": {"method": "r²SCAN", "program": "our DFT code", "energy_above_hull_meV_per_atom": 11, "magnetic_order": "ferromagnetic", "kind_of_order_is_decided_in_this_method": false}, "notes_on_the_results": {"notes": ["The remaining notes are on the crystal's structure and ground state.", "The magnetic order is undecided, since the lowest states are too close to rank with confidence."]}, "run_times": {"this_property": ["Our DFT code, r²SCAN single point with Bader charges (20 atoms, 784 k-points, spin-polarised): 2.8 min on 16 vCPUs (AMD EPYC)."]}}